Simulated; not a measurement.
{"formula": "Y2TiIr4P3", "space_group": "P-4m2", "property": "relaxed structure and formation energy", "method": {"name": "r²SCAN", "program": "our DFT code", "known_error": "On compounds other than oxides and halides in our tests, it missed measured formation enthalpies by 0.06 eV per atom and volumes by 1.6% on average. Its competing phases and elements may have used any of our builds. Put on one zero, their energies agreed within 0.13 meV per atom in nine of ten, but about one magnetic run in fifty ended in another state."}, "notes": ["A learned potential took the relaxation's first steps, and DFT finished it. No distortion of lower symmetry was looked for, except any that an order of spins or orbitals brings, so the crystal may be unstable against one.", "The values with spin–orbit coupling rest on a further run, with no atom moved. All the others leave it out. In our tests on six compounds, our DFT code and VASP differed by 0.01 eV per atom on average in the coupling's effect on the formation energy.", "The hull is built from a list of measured and predicted phases of these elements, in the same method. Most of those were relaxed by a learned potential and then loosely by DFT, which in a few left the potential's cell as it was.", "In our tests the cohesive energies of 22 transition metals missed by 0.4 eV per atom on average, and a compound carries its elements' errors in proportion.", "The states at the Fermi level are averaged over about 0.1 eV.", "A label such as Ir1 counts that element's sites, in the structure's order.", "Our list of phases has no other structure of this formula, so none was compared."], "structure": {"cell": {"a": 3.982, "c": 10.379}, "sites": [["Y", "2g", 0, 0.5, 0.2651], ["Ti", "1a", 0, 0, 0], ["Ir", "1c", 0.5, 0.5, 0.5], ["Ir", "1d", 0, 0, 0.5], ["Ir", "2g", 0, 0.5, 0.8573], ["P", "1b", 0.5, 0.5, 0], ["P", "2g", 0, 0.5, 0.6352]], "relaxed_in": "r²SCAN", "before_relaxation": {"source": "a calculated one from the Alexandria database", "space_group": "P-4m2", "cell": {"a": 3.998, "c": 10.473}, "sites": [["Y", "2g", 0, 0.5, 0.266], ["Ti", "1a", 0, 0, 0], ["Ir", "1c", 0.5, 0.5, 0.5], ["Ir", "1d", 0, 0, 0.5], ["Ir", "2g", 0, 0.5, 0.8573], ["P", "1b", 0.5, 0.5, 0], ["P", "2g", 0, 0.5, 0.6355]]}}, "values": {"formation_energy_eV_per_atom": -1.128, "energy_above_hull_meV_per_atom": 95, "cohesive_energy_eV_per_atom": 6.29, "band_gap_eV": 0.0, "states_at_fermi_level_per_eV_per_atom": 0.59, "unenhanced_sommerfeld_coefficient_mJ_per_K2_per_mol_of_atoms": 1.39, "density_g_per_cm3": 10.98, "volume_Å3_per_atom": 16.45, "magnetic_order": "none", "formation_energy_with_spin_orbit_eV_per_atom": -1.115, "band_gap_with_spin_orbit_eV": 0.0, "states_at_fermi_level_with_spin_orbit_per_eV_per_atom": 0.59, "dimensions_of_bonding": 3, "is_polar": false, "nearest_neighbours_Å": {"Ir–P": 2.3, "Ti–Ir": 2.48, "Y–P": 3.0}, "neighbours": {"Y": "6 P (4 at 3.00 and 2 at 3.40 Å), 8 Ir (4 at 3.09 and 4 at 3.15 Å) and 2 Ti at 3.40 Å [YP₆ trigonal prism; 1 more P at 3.84 Å]", "Ti": "4 Ir at 2.48 Å, 4 P at 2.82 Å and 4 Y at 3.40 Å", "Ir1 and Ir2": "4 P at 2.44 Å, 4 Ir at 2.82 Å and 4 Y at 3.15 Å [IrP₄ tetrahedron]", "Ir3": "3 P (1 at 2.30 and 2 at 2.48 Å), 2 Ti at 2.48 Å and 4 Y at 3.09 Å", "P1": "4 Ir at 2.48 Å, 4 Ti at 2.82 Å and 4 Y at 3.40 Å [distorted PIr₄Ti₄Y₄ cuboctahedron]", "P2": "5 Ir (1 at 2.30 and 4 at 2.44 Å) and 4 Y at 3.00 Å"}, "shortest_distances_of_other_pairs_Å": {"Y–Y": 3.98, "Ti–Ti": 3.98}, "lowest_mixture_of_other_formulas": [{"formula": "Y4Ir8P7", "space_group": "P2_1/m", "share_of_atoms": 0.407, "formation_energy_eV_per_atom": -1.161, "structure_is_by_analogy": true}, {"formula": "TiIr3", "space_group": "Pm-3m", "share_of_atoms": 0.257, "formation_energy_eV_per_atom": -0.782, "structure_is_from": "the Materials Project"}, {"formula": "YP", "space_group": "Fm-3m", "share_of_atoms": 0.229, "formation_energy_eV_per_atom": -1.872, "structure_is_from": "the Materials Project"}, {"formula": "TiIrP", "space_group": "Pnma", "share_of_atoms": 0.107, "formation_energy_eV_per_atom": -1.133, "structure_is_by_analogy": true}], "energy_above_that_mixture_meV_per_atom": 95}, "notes_on_the_results": {"notes": ["Through its 6 P, Y shares faces with 2 Y, edges with 2 Y, 2 Ti and 9 Ir, and corners with 8 Y (Y–P–Y 131 to 140°), 4 Ti and 10 Ir. Through its 4 P, Ti shares edges with 4 Y, 4 Ti and 4 Ir, and corners with 8 Y, 4 Ti (Ti–P–Ti 180°) and 8 Ir. Through their 4 P, Ir1 and Ir2 each share edges with 4 Y and 4 Ir, and corners with 8 Y and 8 Ir (Ir–P–Ir 110 to 125°). Through its 3 P, Ir3 shares edges with 5 Y and 2 Ti, and corners with 2 Y, 4 Ti and 10 Ir (Ir–P–Ir 107 to 125°).", "The formation energy is relative to hcp Y (ferromagnetic in r²SCAN, unlike the real metal; the moments lower that metal by about 40 meV per Y atom), ω-Ti (lower in r²SCAN than its usual form), fcc Ir and black P (measured enthalpies usually start from red P or else from white P, which lies higher).", "No lower state came from starting with parallel or opposed spins. The first, coarse run had moments, which died in the relaxation."]}, "run_times": {"relaxation_and_ground_state": ["The learned potential PET-MAD, first guess at the structure, which DFT may not use (10 atoms): 14 s on 4 vCPUs (AMD EPYC).", "Our DFT code, r²SCAN single point, 10 runs: from 12 s (10 atoms, 200 k-points, light settings) to 53 s (20 atoms, 98 k-points, spin-polarised, light settings) on 4 vCPUs, summing to 4.3 min.", "Our DFT code, r²SCAN single point (20 atoms, 128 k-points, spin-polarised, light settings): 36 s on 16 vCPUs (Intel Xeon).", "Our DFT code, r²SCAN relaxation, 2 runs (10 atoms, 256 k-points, spin-polarised, 6 steps): 14 s each on 16 vCPUs (AMD EPYC).", "Our DFT code, r²SCAN single point with band energies (10 atoms, 256 k-points, bands at 149 k-points): 9 s on 16 vCPUs (AMD EPYC).", "Our DFT code, r²SCAN single point with density of states (10 atoms, 150 k-points, 1,200-point k-mesh for the density of states): 32 s on 4 vCPUs (Intel Xeon).", "Our DFT code, r²SCAN+SOC single point with density of states (10 atoms, 150 k-points, 1,200-point k-mesh for the density of states): 34 s on 16 vCPUs (Intel Xeon).", "Together these used 49 vCPU-minutes."]}}